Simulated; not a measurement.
{"property": "capture of carriers at a defect's level", "host": "wurtzite ZnO", "formula": "ZnO", "space_group": "P6_3mc", "defect": "Sb on a site of Zn", "symbol": "Sb_Zn", "level": "(+2/+1)", "series": ["Capture at the levels of Sb_Zn in wurtzite ZnO", "Capture at the (+2/+1) level of Sb_Zn in wurtzite ZnO, alone and with a neighbouring defect", "Capture at the (+2/+1) level of defects on a site of Zn in wurtzite ZnO", "Capture at the (+2/+1) level of Sb on a cation's site, in several hosts"], "method": "Every value is calculated by DFT, and not measured, in our plane-wave PAW DFT code. Each is under its method's name: the screened hybrid HSE06; DD-r²SCAN, which is r²SCAN with a share of 1/ε∞ = 0.229 of unscreened exact exchange; the middle-range hybrid HISS; or plain r²SCAN, whose gap is too narrow. The cell has 140 sites, on r²SCAN's lattice, with one mean-value k-point and smooth cutoffs centred on 510 eV (HSE06 and HISS) and 540 eV (DD-r²SCAN and r²SCAN). Each charge's start came from a search of many sites, shapes and spins in r²SCAN and HSE06. HSE06 relaxed those starts. To find two states that a downhill path joins, one charge's structure is then given the other charge and relaxed. Each method relaxed both states at those spins, and followed each along the line through the minima, with closed shells kept unpolarised. Lower electronic states were searched for at both minima's structures, and not at the other points. The points take a looser SCF tolerance than the default, which moved a test's energy by under 0.2 meV. Where the carrier leaves its orbital on the defect, the difference of the two curves is extended as a straight line. Levels have Kumagai and Oba's correction (Phys. Rev. B 89, 195205), and count from that method's own band edges. The ions beyond the cell are added, as a second vibration that a point charge displaces, to the relaxation energies, Huang–Rhys factors, light, barriers and cross-sections. Cross-sections follow Alkauskas, Yan and Van de Walle (Phys. Rev. B 90, 075202), on each method's anharmonic curves. All take HSE06's electron–phonon coupling with the bands within 26 meV of the edge, uncorrected for the cell's charge, and a point charge's Sommerfeld factor at HSE06's harmonic mean mass. That analysis is by our own code. There is no spin–orbit coupling, dispersion term, vibrational entropy or narrowing of the gap by vibrations.", "lab_check": {"result": "This kind missed most of the marks that were set before it was compared with measurements. Only its levels passed. The figures are HSE06's, mostly for Si, Ge and GaN, and no gate oxide or silicon nitride was checked.", "levels": "Passed in HSE06 and DD-r²SCAN, and missed in the other two. 55 of 57 were found, and missed by 0.13 eV on average (10% of the gap), and by up to 0.67. DD-r²SCAN's missed by 0.13, HISS's by 0.18 and r²SCAN's by 0.28. Differences within a host missed by 0.14 eV, which is 90% of their mean size, though those over 0.2 eV had the right sign in 93% of pairs. The only three in oxides (Ga₂O₃ and ZnO) were all about 0.4 eV too shallow (34 to 71% of their depth). HSE06's gaps of GaN and AlN are 8% too narrow, and the other hybrids' 5 to 16% too wide. Oxides' gaps may be further off.", "relaxation_energies": "Missed. 20 were too large by 0.17 eV on average (53% of the measured mean), as an offset and not a factor, and the other hybrids' were larger still. In GaN about 0.07 eV of that comes from how the measured ones are defined. Changes within a host were good to 28%, and those over 0.1 eV had the right sign in 96% of pairs. Ten phonon energies were 37% too low, largely as they leave out the ions beyond the cell.", "light": "Missed. All 16 energies were too low, by 0.45 eV on average (17%; DD-r²SCAN's missed by 12% and HISS's by 11%) and by up to 1.3 in ZnO, though changes over 0.2 eV within a host all had the right sign. Ten widths in GaN were within 11% on average, but their order was unreliable.", "cross_sections": "Missed badly. 30 of 44 got a value. The 16 that release under three times their relaxation energy were off by a median factor of 10, and by up to 10⁵. The other 14 were off by a median factor of about 6,000, and by up to 10¹⁰ or more, nearly all too low, as were all 7 at attractive centres.", "barriers": "Missed. The cross-sections' own had a value for only 11, which missed by 0.02 eV on average, or as much as their size. Of the 16 classical barriers on the curves, 8 were under 0.1 eV, and the rest were 0.12 to 2.3 eV. So a high barrier or a small cross-section here doesn't show that the real capture is slow."}, "known_error": "A random sample, of 69 levels of 25 defects, was repeated in HSE06 in a cell about twice as large, at one k-point. In gaps over 2 eV the levels moved by 0.3% of the gap on average, the relaxation energies by 1.5% of their mean and the barriers by 5% of theirs. In narrower gaps those were 1.3%, 7% and 27%, the last mostly in a few cases. Cross-sections typically moved under twofold, but at worst by over 10⁵ (in Ge). By the later, fuller set of those repeats, about one in nine distances between the minima, and one in seven Huang–Rhys factors, moved by 10% or more. Searching 26 crossings in all coordinates changed their barriers by about 20% of their mean, and lowered 5 by over 0.1 eV. In a small cell, VASP's HSE06 repeated 172 sums of the two relaxation energies to 0.3% of their mean in the wider gaps, and to 0.5% in the narrower. In one more it ended in another electronic state, and was 55% higher. A barrier that rests on an extended curve is rough. Searching 47 defects again, with three times the random moves, found a state that was over 0.1 eV lower at 5 of their 154 stable charges (3%), all in oxides.", "definitions": "Q is the mass-weighted distance along the straight line from the higher charge's minimum (x = 0) to the lower's (x = 1). A charge's relaxation energy is its energy at the other's structure above its own minimum. Its phonon energy is from the cell's curvature along Q about that minimum, and its Huang–Rhys factor counts the phonons in its relaxation. A barrier on the curves is the least classical energy at which the two states meet, with the carrier at its band's edge. Tunnelling or a crossing off the line can make a real activation energy far lower, and a repulsive centre's field adds to it. Marcus's is (released − λ)²/4λ, for the mean relaxation energy λ, where the two are within twofold. A capture is inverted if it releases more than the final charge's relaxation energy. Light's energies are vertical ones, between the level and that band's edge. They're given where they lie in the gap and both charges keep the carrier on the defect, and don't show that it glows. A width is at half height, for a Gaussian. It takes one vibration along the line for all those in the cell, and so is narrower than they would give wherever soft and stiff ones both take part. A cross-section is for direct capture by many phonons alone, into one final structure, and is the coefficient over √(3kT/m), with the density-of-states mass. It leaves out capture through excited or hydrogen-like states, other vibrations, Auger capture and light, so a real one can be far larger. The carrier is taken to be in its band, though many oxides trap holes by themselves. A host's atom between the sites, with an empty site beside it, has sometimes just swung aside by about 1 Å, with its bonds whole. A small v is a vacancy.", "notes_with_values_in_HSE06_unless_they_name_another_method": ["Some of these results are doubtful; see the notes after them."], "band_gap_eV": {"HSE06": 2.54, "DD-r²SCAN": 3.35, "HISS": 3.46, "r²SCAN": 1.26}, "level_above_valence_band_eV": {"HSE06": 1.38, "DD-r²SCAN": 1.85, "HISS": 1.94, "r²SCAN": 0.46}, "distance_between_the_minima_u½Å": {"HSE06": 4.43, "DD-r²SCAN": 2.97, "HISS": 4.73, "r²SCAN": 4.1}, "longest_move_of_an_atom_Å": {"HSE06": 0.28, "DD-r²SCAN": 0.21, "HISS": 0.3, "r²SCAN": 0.25}, "part_of_each_relaxation_energy_from_ions_beyond_the_cell_eV": 0.21, "states": [{"charge": 2, "net_spin_μB": 1, "structure_in_HSE06": "One Sb lies on a 4-fold site of Zn, with 4 O at 1.99 Å.", "relaxation_energy_eV": {"HSE06": 0.9, "DD-r²SCAN": 0.93, "HISS": 1.04, "r²SCAN": 0.73}, "phonon_energy_meV": {"HSE06": 15, "DD-r²SCAN": 24, "HISS": 15, "r²SCAN": 15}, "Huang_Rhys_factor": {"HSE06": 48.0, "DD-r²SCAN": 33.0, "HISS": 58.0, "r²SCAN": 38.0}}, {"charge": 1, "net_spin_μB": 0, "structure_in_HSE06": "One Sb lies on a 4-fold site of Zn, with 4 O at 2.02 to 2.12 Å.", "relaxation_energy_eV": {"HSE06": 0.76, "DD-r²SCAN": 0.81, "HISS": 0.97, "r²SCAN": 0.62}, "phonon_energy_meV": {"HSE06": 21, "DD-r²SCAN": 27, "HISS": 23, "r²SCAN": 19}, "Huang_Rhys_factor": {"HSE06": 30.0, "DD-r²SCAN": 25.0, "HISS": 36.0, "r²SCAN": 24.0}}], "electron_capture": {"reaction": "Sb_Zn(+2) + e⁻ → Sb_Zn(+1)", "centre": "attractive", "energy_released_eV": {"HSE06": 1.17, "DD-r²SCAN": 1.5, "HISS": 1.52, "r²SCAN": 0.8}, "barrier_on_the_curves_eV": {"r²SCAN": 0.02}, "Marcus's_barrier_eV": {"HSE06": 0.03, "DD-r²SCAN": 0.11, "HISS": 0.07, "r²SCAN": 0.01}, "emitted_light_eV": {"HSE06": 0.41, "DD-r²SCAN": 0.69, "HISS": 0.56, "r²SCAN": 0.19}, "its_width_at_0_K_eV": {"HSE06": 0.32, "DD-r²SCAN": 0.36, "HISS": 0.33}, "absorbed_light_that_frees_the_carrier_eV": {"HSE06": 2.07, "DD-r²SCAN": 2.43, "HISS": 2.56}, "doubts_on_the_cross_section": "A value over 1.7e-13 cm² passes what s-wave scattering allows at 300 K, so it only shows that the capture is very fast.", "direct_multiphonon_cross_section_at_300_K_cm²": {"HSE06": 8.3e-13, "DD-r²SCAN": 1.8e-14, "HISS": 1.5e-13, "r²SCAN": 5.6e-12}, "its_range_among_the_hybrids_in_decades": 1.7, "in_HSE06": {"coupling_eV_per_u½Å": 0.14, "coupling_taken_at": "Sb_Zn(+1)", "Sommerfeld_factor_at_300_K": 18.0, "coefficient_at_300_K_cm³_per_s": 2e-05, "cross_section_cm²": {"150 K": 9.9e-13, "450 K": 8.7e-13}, "its_activation_energy_near_300_K_eV": 0.0}}, "hole_capture": {"reaction": "Sb_Zn(+1) + h⁺ → Sb_Zn(+2)", "centre": "repulsive", "energy_released_eV": {"HSE06": 1.38, "DD-r²SCAN": 1.85, "HISS": 1.94, "r²SCAN": 0.46}, "barrier_on_the_curves_eV": {"HSE06": 0.07, "r²SCAN": 0.03}, "Marcus's_barrier_eV": {"HSE06": 0.09, "DD-r²SCAN": 0.28, "HISS": 0.22, "r²SCAN": 0.02}, "emitted_light_eV": {"HSE06": 0.48, "DD-r²SCAN": 0.92, "HISS": 0.9}, "its_width_at_0_K_eV": {"DD-r²SCAN": 0.43, "HISS": 0.42}, "absorbed_light_that_frees_the_carrier_eV": {"HSE06": 2.14, "DD-r²SCAN": 2.66, "HISS": 2.91, "r²SCAN": 1.07}, "direct_multiphonon_cross_section_at_300_K_cm²": {"HSE06": 3.4e-20, "DD-r²SCAN": 1.7e-22, "HISS": 4.6e-22, "r²SCAN": 7.6e-20}, "its_range_among_the_hybrids_in_decades": 2.3, "in_HSE06": {"coupling_eV_per_u½Å": 0.0016, "coupling_taken_at": "Sb_Zn(+2)", "Sommerfeld_factor_at_300_K": 0.0015, "coefficient_at_300_K_cm³_per_s": 3.1e-13, "cross_section_cm²": {"150 K": 2.4e-21, "450 K": 1.3e-19}, "its_activation_energy_near_300_K_eV": 0.09}}, "agreement_between_methods": {"the_level_lies": {"in the gap's upper half": "HSE06, DD-r²SCAN and HISS", "in the gap's lower half": "r²SCAN"}, "the_lower_barrier_on_the_curves_is": {"neither, within 0.05 eV or both too high": "HSE06, DD-r²SCAN and r²SCAN", "the electron's": "HISS"}, "the_electron's_capture_is": {"inverted": "HSE06, DD-r²SCAN, HISS and r²SCAN"}, "the_hole's_capture_is": {"inverted": "HSE06, DD-r²SCAN and HISS", "not inverted": "r²SCAN"}, "range_of_λ_among_the_hybrids_as_percent_of_its_mean": 19}, "atoms_in_HSE06": {"orbital_that_takes_the_carrier": "By Löwdin's projections at x = 0.5 and one k-point, which can make like atoms differ, it has 27% on Sb1 (mostly s), 13% on O4 (mostly p), 13% on O3 (mostly p), 12% on O2 (mostly p) and 6% on O1 (mostly p), and 5% on the half of the atoms that is furthest from the defect.", "bonds_and_near_distances_that_change_most_Å_from_+2_to_+1": ["O2–Sb1 1.986 → 2.123", "O3–Sb1 1.988 → 2.109", "Zn3–O2 2.094 → 1.973", "O4–Sb1 1.991 → 2.108", "Zn2–O3 2.105 → 1.998", "O4–Zn1 2.105 → 1.999"], "columns": "atom | place at x = 0, in Å from the defect's middle | move to x = 1, in Å | moments at x = 0 and 1, in μB | Bader charges likewise", "nearest_atoms": ["Sb1 | 0.00 0.00 0.00 | 0.21 -0.12 0.13 | 0.23 0.00 | 2.42 2.01", "O1 | -1.64 0.96 -0.58 | 0.20 -0.11 0.07 | 0.14 0.00 | -1.27 -1.30", "O2 | -0.01 0.01 1.99 | -0.08 0.04 0.24 | 0.11 0.00 | -1.28 -1.31", "O3 | 1.64 0.96 -0.58 | 0.08 0.15 -0.12 | 0.14 0.00 | -1.27 -1.31", "O4 | -0.01 -1.90 -0.59 | -0.09 -0.13 -0.12 | 0.14 0.00 | -1.27 -1.31", "Zn1 | 0.00 -1.91 -2.69 | -0.02 -0.01 -0.01 | 0.01 0.00 | 1.31 1.31", "Zn2 | 1.66 0.97 -2.69 | 0.00 0.02 -0.01 | 0.01 0.00 | 1.31 1.31", "Zn3 | -1.70 0.99 2.72 | -0.03 0.01 0.04 | 0.01 0.00 | 1.31 1.31"]}, "curves_in_HSE06": {"columns": "x | Q in u½Å | the cell's energy in eV above its own minimum, of Sb_Zn(+2) | of Sb_Zn(+1). Brackets mark a point that the curve leaves out, as one charge's electrons are changing their state there or before it, and a dash one that wasn't obtained.", "points": ["-1.69 | -7.49 | 2.619 | (3.606)", "-1.31 | -5.78 | 1.426 | (2.396)", "-0.93 | -4.14 | 0.655 | (1.583)", "-0.51 | -2.24 | 0.164 | 0.986", "0.00 | 0.00 | 0.000 | 0.553", "0.25 | 1.11 | 0.035 | 0.369", "0.50 | 2.21 | 0.145 | 0.195", "0.75 | 3.32 | 0.355 | 0.057", "1.00 | 4.43 | 0.690 | 0.000", "1.41 | 6.23 | 1.522 | 0.193", "1.71 | 7.56 | 2.335 | 0.614", "2.05 | 9.07 | (3.265) | 1.396", "2.42 | 10.72 | – | 2.578"]}, "host_crystal": {"primitive_cell_Å": ["3.2354 0.0000 0.0000", "-1.6177 2.8020 0.0000", "0.0000 0.0000 5.2115"], "supercell_matrix": [[2, 4, -1], [1, -3, -1], [-4, -3, -1]], "nearest_image_Å": 12.4, "means_over_directions_in_r²SCAN": {"optical_permittivity": 4.36, "static_permittivity": 9.08, "mean_longitudinal_optical_phonon_meV": 70}, "masses_of_one_band_and_valley_in_HSE06": {"electron": {"density_of_states": 0.25, "harmonic_mean": 0.25}, "hole": {"density_of_states": 1.7, "harmonic_mean": 0.7}}}, "notes_on_the_results": {"notes_with_values_in_HSE06_unless_they_name_another_method": ["Sb_Zn(+2) is never the lowest charge (a negative U), by at least 0.15 eV: +3 and +1 are equal at 1.52 eV from the valence band's edge."]}, "run_times": ["HSE06 relaxation and search for lower electronic states in our DFT code, 3 runs (140 atoms): 181 to 453 s each on 32 vCPUs (AMD EPYC).", "HSE06 in our DFT code: both charges' relaxations, the points of both curves, and the searches for lower electronic states (140 atoms): 163 s on one H100.", "HSE06 relaxation of the perfect supercell, and band edges in the primitive cell, in our DFT code (140 atoms): 13 s on one H200.", "HSE06 electron–phonon couplings with the band edges in our DFT code (140 atoms): 109 s on one H100.", "DD-r²SCAN in our DFT code: both charges' relaxations, the points of both curves, and the searches for lower electronic states (140 atoms): 206 s on one H100.", "DD-r²SCAN relaxation of the perfect supercell, and band edges in the primitive cell, in our DFT code (140 atoms): 17 s on one H200.", "HISS in our DFT code: both charges' relaxations, the points of both curves, and the searches for lower electronic states (140 atoms): 263 s on one H100.", "HISS relaxation of the perfect supercell, and band edges in the primitive cell, in our DFT code (140 atoms): 26 s on one H200.", "r²SCAN in our DFT code: both charges' relaxations, the points of both curves, and the searches for lower electronic states (140 atoms): 792 s on 32 vCPUs (AMD EPYC 9755).", "r²SCAN relaxation of the perfect supercell, and band edges in the primitive cell, in our DFT code (140 atoms): 12 s on 32 vCPUs (AMD EPYC)."]}